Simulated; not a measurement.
{"formula": "KCd3Cl7·4H2O", "space_group": "P2_1/m", "property": "orbital make-up of the electronic states", "method": {"name": "r²SCAN+rVV10, with Löwdin's projections of the states", "program": "our DFT code", "known_error": "In our tests on 61 crystals, our DFT code and VASP agreed within 0.05 eV on a centre and 1 point on a share nine times in ten, but another choice of orbitals often changes a share by 10 to 60% of itself, and typically moves a centre by 0.1 eV, or by 0.3 for an early metal's d and 0.7 for a metal's p."}, "notes": ["Our DFT code projects the states on free atoms' orbitals, made orthogonal by Löwdin's method, and our own script averages over energy, so counts and shares are approximate.", "A shell's centre is the mean energy of the middle 80% of its filled states, over all its element's atoms, and its marks are the means around their 10% and 90% points. Its count includes its share of the bonds, so a formally empty shell has one too.", "What a shell has below the lowest energy that is counted, as in the 2s bands of N, O and F, is left out, so its count can be short.", "In our tests against measurement (in arXiv:1505.05245 and arXiv:2007.11150), r²SCAN put the d states of Zn and Cd 1.6 to 3.2 eV too high.", "Energies are from the valence-band top, and states are counted down to −12 eV, or −17 for K 3p and Cd 4d. A shell may have gaps between its marks, so its centre is a mean and needn't be a level. Weight in a distant band can pull a mark far out, and the centre too.", "The shares of the highest filled and the lowest empty state are means over any states that are degenerate with them. Those within 0.3 eV can differ, since a flatter band nearby can outweigh that state.", "The remaining notes are on the crystal's structure and ground state.", "The gap in r²SCAN+rVV10 is typically 20 to 30% too narrow, by our tests."], "caution": "Some of these results are doubtful; see the notes after them.", "values": {"filled_shells": {"K 3p": {"electrons_per_atom": 6.0, "centre_eV": -10.98, "lower_mark_eV": -11.0, "upper_mark_eV": -11.0}, "Cd 4d": {"electrons_per_atom": 10.0, "centre_eV": -6.41, "lower_mark_eV": -6.7, "upper_mark_eV": -5.7}, "O 2p": {"electrons_per_atom": 5.0, "centre_eV": -3.94, "lower_mark_eV": -7.4, "upper_mark_eV": -1.3}, "H 1s": {"electrons_per_atom": 0.4, "centre_eV": -6.82, "lower_mark_eV": -7.5, "upper_mark_eV": -3.8}, "Cl 3p": {"electrons_per_atom": 5.7, "centre_eV": -1.33, "lower_mark_eV": -3.2, "upper_mark_eV": -0.3}}, "shares_within_0.3_eV_of_the_valence_band_top_percent": {"Cl 3p": 92, "Cd 4d": 6, "O 2p": 1, "the rest": 1}, "shares_within_0.3_eV_of_the_conduction_band_bottom_percent": {"Cl 3p": 11, "H 1s": 7, "O 2p": 2, "the rest": 80}, "shares_of_the_highest_filled_state_percent": {"Cl 3p": 93, "Cd 4d": 6, "the rest": 1}, "shares_of_the_lowest_empty_state_percent": {"Cl 3p": 9, "H 1s": 8, "O 2p": 1, "the rest": 82}}, "structure": {"cell": {"a": 6.636, "b": 15.994, "c": 6.87, "beta": 91.26}, "sites": [["K", "2e", 0.041, 0.25, 0.6704], ["Cd", "2a", 0, 0, 0], ["Cd", "4f", 0.4955, 0.0956, 0.8305], ["O", "2e", 0.4751, 0.25, 0.3407], ["O", "2e", 0.8781, 0.25, 0.3074], ["O", "4f", 0.3164, 0.1248, 0.5472], ["H", "2e", 0.4188, 0.25, 0.2093], ["H", "2e", 0.623, 0.25, 0.3249], ["H", "4f", 0.0802, 0.7024, 0.7694], ["H", "4f", 0.2735, 0.0755, 0.4737], ["H", "4f", 0.3877, 0.1621, 0.4566], ["Cl", "2e", 0.6174, 0.25, 0.8481], ["Cl", "4f", 0.1778, 0.1415, 0.0333], ["Cl", "4f", 0.1751, 0.55, 0.3293], ["Cl", "4f", 0.3315, 0.5561, 0.8265]], "relaxed_in": "r²SCAN+rVV10", "starting_structure": "a measured one from the Crystallography Open Database"}, "ground_state": {"method": "r²SCAN+rVV10", "program": "our DFT code", "energy_above_hull_meV_per_atom": 0, "magnetic_order": "none"}, "notes_on_the_results": {"notes": ["The highest energy at which K 3p holds most of the states is −10.94 eV, and the next band begins 3.40 eV above that.", "The rest of the states lies in shells that aren't named, such as most elements' outer s, or in no orbital, as between the atoms. At the conduction-band bottom it is so large that the named shells are a poor description. Most metals' empty p shells aren't projected on, so their neighbours' counts and shares take in part of that weight."]}, "run_times": {"this_property": ["Our DFT code, r²SCAN+rVV10 single point with density of states (46 atoms, 48 k-points, 288-point k-mesh for the density of states): 1.9 min on 16 vCPUs (AMD EPYC)."]}}